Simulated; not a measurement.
{"formula": "In4As3P", "space_group": "Pmm2", "property": "point defect", "of": {"defect": "P on As's site", "site": ["As", "2g", 0, 0.2536, 0.7538]}, "method": {"name": "r²SCAN+rVV10 supercell at one k-point, searched from several starting structures in PBEsol, corrected for its size, and set against HSE06's band edges", "program": "VASP 6.6.1, with our DFT code for the band edges and the permittivity, and pydefect 0.10.1 for the correction", "known_error": "This sort of defect wasn't checked systematically, but donors' levels deeper than 0.1 eV were 0.4 eV from measured ones on average, and anion vacancies' 0.6 eV; formation energies were 0.5 eV off for Schottky and Frenkel pairs, nearly all in halides, and a like calculation of neutral oxygen vacancies was 0.8 eV off."}, "notes": ["Charges from +2 to −2 were calculated, in a supercell of 48 atoms whose images lie 10.4 Å apart. There, at one mean-value k-point, away from Γ, VASP relaxed 16 defect structures with PBEsol, and then, with r²SCAN+rVV10, the best at each charge that the defect held. A relaxation stops, often at its first step in the second functional, once it is predicted to gain under 4 meV more in the first or 8 meV in the second, and that gain is counted. One that runs out of steps may have up to 50 meV left. The size correction (after Kumagai and Oba) uses a static permittivity of 13.7 to 14.4 by axis, from our DFT code's perturbation theory with r²SCAN. That functional gives this crystal a direct gap of only 0.36 eV, so the permittivity is a rough one, from a coarse k-mesh that avoids the points of high symmetry. Of two sites it is on the one that is lowest at a charge of 0, by 0.01 eV in PBEsol. Its other charges were started only there, and on another site its levels may differ.", "An electron that might trap itself beside it wasn't sought. Only the nearest neighbours are listed, so longer bonds may be left out."], "caution": "Some of these results are doubtful; see the notes after them.", "values": {"host_band_gap_eV": 0.64, "stable_charges": [0], "transition_levels": [], "formation_energy_with_fermi_level_at_valence_band_top_eV": {"0": -0.03}, "formation_energy_with_fermi_level_in_mid_gap_eV": -0.03, "growth_for_these_energies": {"favours_the_defect": "most", "chemical_potentials_from_elements_at_0_K_eV": {"P": 0.0, "As": -0.02}, "in_equilibrium_with": ["solid InP from the Materials Project"]}}, "structure": {"cell": {"a": 4.264, "b": 8.531, "c": 6.032}, "sites": [["In", "1a", 0, 0, 0], ["In", "1b", 0, 0.5, 0.0151], ["In", "2h", 0.5, 0.2559, 0.4998], ["As", "1c", 0.5, 0, 0.2544], ["As", "2g", 0, 0.2536, 0.7538], ["P", "1d", 0.5, 0.5, 0.2532]], "relaxed_in": "r²SCAN+rVV10", "starting_structure": "a calculated one from the Materials Project"}, "ground_state": {"method": "r²SCAN+rVV10", "program": "our DFT code", "energy_above_hull_meV_per_atom": 2, "magnetic_order": "none"}, "notes_on_the_results": {"notes": ["Aligned by the mean electrostatic potential, HSE06's valence-band top lies 0.16 eV below r²SCAN+rVV10's, and its conduction-band bottom 0.15 eV above r²SCAN+rVV10's, whose gap is 0.33 eV with the supercell's settings. Unless it is said below, a deep level stays put while those edges move, so its depth changes by that edge's shift.", "The defect is neutral at every Fermi level, with no level in the gap.", "At a charge of 0, it has 4 In at 2.57 Å, where As had 4 In at 2.63 Å.", "These energies put the crystal 2 meV per atom above its competing phases of other formulas, which is within the functional's error, so it is taken as level with them, which narrows the chemical potentials' range or fixes them.", "With the Fermi level at the valence-band top, the formation energy is 2.05 eV at a charge of +2. By these runs that charge is never stable, and in a larger cell the defect may not keep it.", "When neutral it costs about nothing, so it mixes freely with the host.", "The remaining notes are on the crystal's structure and ground state.", "In r²SCAN+rVV10, a gap as narrow as this crystal's is often half the real one, or less."]}, "run_times": {"this_property": ["Our DFT code, r²SCAN single point, 2 runs (8 atoms): 10 s (54 k-points) and 20 s (180 k-points) on 4 vCPUs (AMD EPYC).", "Our DFT code, r²SCAN single point with band energies (8 atoms, 108 k-points, bands at 135 k-points): 10 s on 16 vCPUs (AMD EPYC).", "Our DFT code, r²SCAN single point with band energies, 3 runs (8 atoms, 108 k-points): from 10 s (bands at 4 k-points) to 14 s (bands at 17 k-points) on 4 vCPUs (AMD EPYC), summing to 35 s.", "Our DFT code, HSE06 single point with band energies (8 atoms, 108 k-points, bands at 3 k-points): 2.3 min on 16 vCPUs (AMD EPYC).", "Our DFT code, r²SCAN DFPT permittivity and Born charges with their ground state (8 atoms, 54 k-points): 87 s on 16 vCPUs (AMD EPYC).", "Our DFT code, r²SCAN DFPT Γ-point phonons with their ground state (8 atoms, 54 k-points): 7.7 min on 16 vCPUs (AMD EPYC).", "pydefect, finite-size charge corrections, 14 runs: 2 to 3 s each on 4 vCPUs (AMD EPYC), summing to 36 s.", "Its runs, timed or not, include those on the perfect crystal, and any on an element, but not those behind its hull of competing phases."]}}